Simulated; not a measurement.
{"formula": "MnTiF6·6H2O", "space_group": "R-3", "property": "magnetic ground state among collinear orders", "method": {"name": "r²SCAN+U+rVV10 (U = 1.7 eV on Mn and 1.4 eV on Ti)", "program": "dft", "known_error": "On oxides and halides with a U in our tests, it told rightly whether a magnet has a net moment or is an antiferromagnet in 158 of 184, missed measured ordered moments by 0.3 μB on average, and gave an order to 10 of 11 that really have none. Its competing phases and elements may have used any of our builds. Put on one zero, their energies agreed within 0.13 meV per atom in nine of ten, but about one magnetic run in fifty ended in another state."}, "notes": ["The moments are spins alone, and a site's is that within a sphere whose radius is about 0.4 of its atom's shortest bond.", "In our tests on oxides of divalent Mn or Ni, the gap in r²SCAN with a U was mostly too narrow, by up to 1.8 eV."], "caution": "Some of these results are doubtful; see the notes after them.", "structure": {"cell": {"a": 9.576, "c": 9.806}, "sites": [["Mn", "3a", 0, 0, 0], ["Ti", "3b", 0, 0, 0.5], ["O", "18f", -0.0007, 0.1855, 0.1259], ["H", "18f", -0.0356, 0.1658, 0.2205], ["H", "18f", 0.0376, 0.4587, 0.7835], ["F", "18f", 0.0942, 0.9091, 0.6097]], "relaxed_in": "r²SCAN+U+rVV10 (U = 1.7 eV on Mn and 1.4 eV on Ti)", "starting_structure": "a measured one from the Crystallography Open Database"}, "values": {"magnetic_order": "ferromagnetic", "kind_of_order_is_decided_in_this_method": false, "net_moment_μB_per_formula_unit": 5.0, "magnetisation_T": 0.22, "site_moments_μB": {"Mn": 4.3}, "list_of_orders": [{"order": "parallel spins", "energy_meV_per_magnetic_atom": 0}, {"order": "spins opposed in 1/3 of the Mn–Mn pairs at 6.42 Å", "energy_meV_per_magnetic_atom": 0.1}, {"order": "spins opposed in 2/3 of the Mn–Mn pairs at 6.42 Å", "energy_meV_per_magnetic_atom": 0.1}, {"order": "spins opposed in all of the Mn–Mn pairs at 6.42 Å", "energy_meV_per_magnetic_atom": 0.1}]}, "ground_state": {"method": "r²SCAN+U+rVV10", "program": "dft", "energy_above_hull_meV_per_atom": 0}, "notes_on_the_results": {"notes": ["By their coarse meshes of k-points, the list's energies can be several meV off.", "The lowest orders that were compared lie within 1 meV per magnetic atom of each other, so in this method the crystal would order only below about 10 K, if at all, unless other pairs of spins couple more strongly.", "The crystal's relaxation moved far from the starting structure.", "Its volume ends 5% smaller than in the measured structure from which it began. The calculation leaves out thermal and zero-point expansion.", "The magnetic order is undecided, since the lowest states are too close to rank with confidence. One of them has opposed spins and no net moment, and the values are for another.", "This is the lowest state found from four collinear starts. The list's distances and energies, per Mn, are from rougher runs with fewer k-points, on the structure relaxed from parallel spins. With the full k-points, and relaxed only where that promised a gain, the best other state lies within 0.1 meV per Mn of it."]}}